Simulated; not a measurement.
{"formula": "SrIrF6", "space_group": "C2/m", "property": "electric field gradients and quadrupole couplings", "method": {"name": "r²SCAN", "program": "dft", "known_error": "These runs use the DFT code's usual PAW data, as the ground state did."}, "notes": ["The gradients are for atoms at rest. Vzz is the tensor's principal value of largest size. A coupling is the size of eQVzz/h, for the isotope's tabulated quadrupole moment Q (Stone, IAEA, INDC(NDS)-0833, 2021). A site's number counts its element's sites in the structure's order.", "Spin–orbit coupling is left out, which can move the gradients at and beside Ir. In our tests it moved some heavy elements' by next to nothing, and Bi's in Bi₂Se₃ by over half.", "The gradients are those of the magnetic state, whose order, uneven filling of the orbitals or slight distortion can give a site a gradient or an asymmetry that the structure's symmetry forbids. Where it makes a site's atoms differ, the largest is given. An NQR line leaves out the hyperfine field of that order, which would split it.", "The gradient at Ir depends on how its open d shell is filled, which spin–orbit coupling, left out here, can change. In our tests on four salts of Fe with nearly degenerate d orbitals, the splittings were mostly 1.6 to 3 times too large.", "The remaining notes are on the crystal's structure and ground state.", "The magnetic orders were compared without spin–orbit coupling, which is strong on Ir, and can change which is lowest.", "r²SCAN can choose the wrong magnetic order, or give one to a crystal that really has none."], "caution": "The crystal's structure or ground state is in some doubt; see the notes after the results.", "structure": {"cell": {"a": 6.4, "b": 7.351, "c": 4.628, "beta": 101.79}, "sites": [["Sr", "2a", 0, 0, 0], ["Ir", "2d", 0, 0.5, 0.5], ["F", "4i", 0.204, 0, 0.5648], ["F", "8j", 0.1143, 0.321, 0.7926]], "relaxed_in": "r²SCAN", "starting_structure": "a guess, made by putting other elements into another crystal's structure, and relaxing or resizing it with learned potentials"}, "values": {"sites": {"Sr": {"Vzz_1e21_V_per_m2": -3.34, "asymmetry": 0.52, "isotope": "87Sr", "quadrupole_coupling_size_MHz": 24.6, "highest_NQR_line_MHz": 4.01}, "Ir": {"Vzz_1e21_V_per_m2": -39.8, "asymmetry": 0.05, "Vzz_axis": "along a (towards a neighbouring F)", "isotope": "191Ir", "quadrupole_coupling_size_MHz": 786, "highest_NQR_line_MHz": 393}, "F1": {"Vzz_1e21_V_per_m2": 17.2, "asymmetry": 0.3}, "F2": {"Vzz_1e21_V_per_m2": 15.7, "asymmetry": 0.41}}}, "ground_state": {"method": "r²SCAN", "program": "dft", "energy_above_hull_meV_per_atom": 6, "magnetic_order": "ferromagnetic", "kind_of_order_is_decided_in_this_method": false}, "notes_on_the_results": {"notes": ["By Löwdin's projections in the DFT code, Ir's d orbitals hold 6.72 electrons, and dxy + dx²−y² − (dxz + dyz)/2 − dz² is −0.55, with z along the axis of Vzz. These counts move charge from anions to cations, so they compare only between sites with like neighbours, and to about 0.03 electron. A positive imbalance makes Vzz more positive, but uneven p orbitals, which aren't counted, often outweigh it.", "The gradient at Ir is less sure than the known error says.", "The remaining notes are on the crystal's structure and ground state.", "The crystal's relaxation began in space group R-3m with 8 atoms in the primitive cell, and didn't keep that symmetry.", "The crystal lies 6 meV per atom above another structure of this formula, one built by analogy with a form of BaIrF₆, in space group P-1.", "The magnetic order is undecided, since the lowest states are too close to rank with confidence.", "Without a U, the gap in r²SCAN of a compound with moments on an open d shell can be several times too narrow.", "We don't give the band gap with spin–orbit coupling, which is in doubt."]}, "run_times": {"this_property": ["r²SCAN single point with electric field gradients (8 atoms, 392 k-points, spin-polarised): 83 s on 4 vCPUs (Intel Xeon).", "r²SCAN single point (8 atoms, 392 k-points, spin-polarised): 30 s on 16 vCPUs (AMD EPYC).", "Together these used 14 vCPU-minutes."]}}